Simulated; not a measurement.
{"material": "amorphous Zr₆₅Au₁₃Ni₁₂Si₁₀", "family": "amorphous metals", "design": {"base": "Zr", "second": "Si", "second_percent": 10, "third": "Ni", "third_percent": 12, "fourth": "Au", "fourth_percent": 13}, "nominal_atomic_percent": {"Au": 13.0, "Ni": 12.0, "Si": 10.0, "Zr": 65.0}, "method": "One cell of this glass, which learned potentials quenched from the melt and DFT then relaxed. One cell's values scatter about the glass's. So fast a quench leaves more disorder than a real glass has, and the composition may really crystallise or unmix. VASP then calculated the cells in r²SCAN at one k-point, without spin. A cell counts as relaxed if no force is over 0.15 eV/Å. For the moduli, our DFT code relaxed the atoms of this cell further, to a tolerance of 0.01 eV/Å, in r²SCAN at one k-point, at VASP's volume and with spin treated as in VASP. Atoms moved by up to 0.57 Å, so the moduli are of a slightly different structure from the other values'. Our DFT code then relaxed the atoms again under each of six strains, at ±1%. A cell gives no moduli if an atom then moves by over 0.15 Å. One k-point is coarse for a metal, so a finer mesh could move the moduli either way. The moduli are Voigt's averages, an upper bound. Neighbours are counted within the mean of their solid-angle shells, and their means are over the atoms. The mean bond length averages each kind of bond's median. The formation energy is from the elements' crystals and molecules, whose runs had their own cutoff and k-meshes, with no correction.", "check_against_measurements": {"summary": "Against measurements on amorphous metals, this method's mean error, and its root-mean-square error in a change, were: density 3% high and 9% (31 cases); Young's modulus 9% low and 17% (58 cases, and 2 with no value). Over amorphous materials of all sorts, they were 1% high and 2% for 50 bond lengths, and 1% high and 13% for 53 coordination numbers. No formation energy or thermal conductivity was compared. Magnetisations were compared almost only for alloys rich in Fe, Co and Ni. The spins start parallel, so a dilute alloy can keep a moment here and really be no ferromagnet, as Co₄₅Y₅₅ did, with 0.12 T. Moduli for which DFT relaxed the atoms under strain, as here, weren't compared with measurements. In those that were, a learned potential proposed how the atoms shift, which relaxes them less fully, and so gives stiffer values. So this record's method is probably further below measured moduli, on average, than that comparison shows.", "properties": {"density": {"bar": "missed, with an error in a change of 9%, against a bar of 5.5% and 80% for predicting no change", "least_change_taken_as_resolved": "10%"}, "Young's modulus": {"bar": "unchecked", "least_change_taken_as_resolved": "22%"}}}, "atoms_in_the_cell": {"Au": 12, "Ni": 12, "Si": 10, "Zr": 64}, "density_g_per_cm3": 7.802, "youngs_modulus_gpa": 81.537, "mean_coordination": 11.98, "mean_bond_length_angstrom": 3.051, "formation_energy_ev_per_atom": -0.372, "bulk_modulus_gpa": 116.714, "shear_modulus_gpa": 29.466, "failures": [], "structure_from_the_learned_potential": {"cubic_cell_side_angstrom": 12.512, "positions_angstrom": {"Au": [[5.15, 5.669, 10.314], [7.45, 6.758, 6.277], [4.331, 0.112, 2.44], [3.781, 4.03, 2.13], [4.992, 7.373, 4.856], [0.891, 9.072, 12.323], [12.238, 3.5, 0.821], [5.422, 0.079, 9.887], [6.931, 5.357, 2.183], [4.945, 11.781, 5.697], [0.134, 0.019, 3.336], [1.351, 2.773, 4.677]], "Ni": [[10.757, 5.049, 2.821], [9.81, 4.122, 11.486], [10.151, 11.903, 12.018], [6.035, 8.114, 10.445], [12.382, 5.398, 8.163], [12.204, 0.641, 0.874], [10.352, 6.487, 10.034], [3.903, 6.008, 0.238], [7.151, 3.898, 10.164], [7.549, 6.164, 8.957], [4.323, 3.523, 6.809], [3.212, 8.663, 1.119]], "Si": [[10.163, 9.162, 3.367], [6.603, 12.402, 0.96], [8.598, 1.836, 3.828], [10.795, 11.469, 6.705], [2.608, 8.614, 8.577], [1.537, 0.76, 12.022], [7.631, 8.831, 11.869], [2.175, 9.355, 3.283], [11.71, 2.471, 8.334], [1.188, 7.368, 4.52]], "Zr": [[8.116, 6.131, 11.394], [10.272, 8.947, 11.621], [8.115, 10.199, 1.64], [6.368, 9.544, 6.06], [6.708, 4.29, 7.519], [11.202, 2.438, 3.445], [2.747, 11.087, 10.5], [2.15, 11.192, 1.171], [5.216, 10.349, 12.216], [9.893, 11.846, 4.207], [5.012, 7.155, 7.844], [9.041, 3.769, 1.407], [12.411, 9.921, 4.911], [0.992, 10.775, 7.838], [7.711, 1.941, 11.735], [0.747, 5.039, 3.077], [2.476, 3.42, 11.581], [9.258, 0.643, 1.514], [7.923, 11.604, 7.352], [12.374, 4.447, 10.354], [0.436, 7.596, 7.084], [4.844, 9.833, 3.005], [11.142, 6.037, 0.186], [3.964, 2.167, 4.608], [7.945, 11.375, 10.881], [12.509, 7.971, 2.14], [4.953, 10.113, 8.732], [0.284, 7.767, 10.024], [9.624, 1.765, 6.451], [7.588, 7.98, 3.772], [10.951, 6.857, 4.574], [9.424, 9.195, 6.012], [9.872, 6.458, 7.508], [6.952, 12.09, 3.791], [0.124, 0.868, 6.301], [1.889, 1.954, 1.92], [6.6, 1.878, 5.733], [5.657, 4.745, 4.545], [7.49, 1.513, 8.782], [7.876, 8.727, 8.892], [2.473, 11.855, 4.478], [3.512, 0.534, 7.558], [3.29, 6.75, 2.815], [12.353, 11.299, 11.007], [4.278, 1.057, 12.24], [3.044, 9.061, 5.917], [4.621, 2.934, 9.498], [1.854, 3.234, 7.767], [3.525, 8.043, 11.044], [11.719, 4.192, 6.048], [10.34, 0.107, 9.071], [6.347, 2.318, 2.34], [9.519, 3.868, 9.005], [2.695, 5.401, 5.774], [1.52, 6.123, 0.082], [11.129, 1.807, 11.335], [10.767, 9.438, 8.6], [2.49, 5.751, 9.148], [11.375, 10.791, 1.562], [8.785, 4.44, 4.726], [9.158, 7.3, 1.588], [5.861, 7.605, 0.962], [1.224, 1.035, 9.413], [5.606, 4.064, 12.483]]}}, "structure_relaxed_by_dft": {"cubic_cell_side_angstrom": 12.505, "positions_angstrom": {"Au": [[5.127, 5.75, 10.424], [7.665, 6.764, 6.274], [4.386, 0.144, 2.431], [3.815, 4.101, 2.276], [5.007, 7.319, 4.914], [0.903, 9.118, 12.354], [12.42, 3.516, 0.788], [5.393, 0.036, 9.92], [6.924, 5.32, 2.155], [5.009, 11.748, 5.729], [0.168, 0.042, 3.357], [1.341, 2.721, 4.694]], "Ni": [[10.759, 5.062, 2.856], [9.611, 4.092, 11.39], [10.133, 11.885, 12.011], [6.0, 8.158, 10.49], [0.401, 5.371, 7.822], [12.072, 0.713, 0.938], [10.093, 6.646, 10.19], [3.836, 5.999, 0.292], [7.028, 3.875, 10.11], [7.536, 6.136, 8.973], [4.423, 3.484, 6.833], [3.235, 8.71, 1.103]], "Si": [[10.161, 9.165, 3.365], [6.601, 12.374, 1.011], [8.601, 1.862, 3.791], [10.749, 11.453, 6.693], [2.635, 8.55, 8.53], [1.427, 0.772, 12.085], [7.621, 8.788, 11.919], [2.151, 9.388, 3.279], [11.673, 2.417, 8.31], [1.177, 7.424, 4.481]], "Zr": [[7.945, 6.035, 11.48], [10.279, 8.865, 11.649], [8.179, 10.2, 1.618], [6.438, 9.467, 6.025], [6.805, 4.3, 7.437], [11.236, 2.455, 3.391], [2.759, 11.198, 10.5], [2.225, 11.202, 1.189], [5.25, 10.361, 12.154], [9.907, 11.847, 4.199], [5.107, 7.104, 7.839], [9.024, 3.727, 1.36], [12.417, 9.972, 4.906], [1.072, 10.762, 7.832], [7.62, 1.919, 11.716], [0.78, 5.056, 3.084], [2.326, 3.37, 11.467], [9.255, 0.66, 1.481], [7.881, 11.557, 7.337], [12.213, 4.637, 10.071], [0.378, 7.718, 7.025], [4.826, 9.897, 2.983], [11.082, 5.856, 0.143], [4.004, 2.039, 4.591], [7.98, 11.338, 10.879], [12.451, 7.922, 2.088], [4.957, 10.082, 8.674], [0.338, 7.817, 9.997], [9.604, 1.734, 6.411], [7.518, 7.996, 3.731], [10.94, 6.841, 4.61], [9.479, 9.113, 6.039], [10.059, 6.496, 7.731], [7.027, 12.046, 3.819], [0.071, 0.817, 6.275], [1.984, 1.973, 1.963], [6.572, 1.846, 5.769], [5.62, 4.698, 4.563], [7.433, 1.476, 8.761], [7.863, 8.703, 8.916], [2.475, 11.844, 4.602], [3.521, 0.458, 7.609], [3.282, 6.838, 2.823], [12.305, 11.298, 10.988], [4.228, 1.043, 12.251], [3.061, 9.058, 5.887], [4.589, 2.912, 9.434], [1.909, 3.133, 7.547], [3.467, 8.128, 11.074], [11.645, 4.158, 6.074], [10.26, 0.104, 9.071], [6.325, 2.331, 2.359], [9.434, 3.786, 8.933], [2.649, 5.503, 5.821], [1.445, 6.146, 0.001], [11.169, 1.907, 11.337], [10.773, 9.497, 8.651], [2.554, 5.717, 9.222], [11.457, 10.827, 1.568], [8.771, 4.477, 4.693], [9.166, 7.241, 1.614], [5.79, 7.578, 0.977], [1.23, 1.083, 9.463], [5.418, 3.97, 12.47]]}}, "run_times": ["tight r²SCAN relaxation in our DFT code, 6 runs (98 to 102 atoms): 41 to 202 s each on 16 vCPUs (AMD EPYC, Intel Xeon).", "r²SCAN relaxations in our DFT code at a strain of each sign, 17 runs (98 to 102 atoms): 87 to 188 s each on 16 vCPUs (AMD EPYC, Intel Xeon)."]}